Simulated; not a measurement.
{"subject": "Diffusion of one V adatom on bare TiN(100)", "series": ["Adatoms on bare TiN(100), in which the adatom changes", "V adatoms on bare faces of compounds and semiconductors, in which the substrate changes"], "substrate": "The cell has Ti₃₆N₃₆ and one adatom, in 8.96 × 8.96 Å at 90°, and is 21.9 Å high. The slab was cut from the bulk crystal, with 4 atomic layers. The lowest 2 are held at the bulk's places. Its lattice constants are r²SCAN+rVV10's. The clean slab was relaxed in each semilocal method, also from one random shake, which found nothing lower by over 0.02 eV.", "method": {"r²SCAN+rVV10": "Plane-wave PAW in the DFT code, with a cutoff of 510 eV (the middle of a smooth one), 4 × 4 k-points shifted off Γ, Gaussian smearing of 0.15 eV extrapolated to zero, and a dipole correction. Spin is collinear, with a free moment. Each site and saddle is converged to 0.03 eV/Å on DFT's own forces, and each saddle's DFT curvature along its path is negative or nearly zero, unless a doubt says otherwise. Forces had an SCF tolerance of 1e-6 eV an atom, which is looser than the default. Each energy had the default, and the program's search for lower electronic states.", "rev-vdW-DF2": "Converged in the same way in the same cell, with a cutoff of 510 eV. Its points began at r²SCAN+rVV10's, and it had no search of its own for other sites or paths.", "RPBE": "Converged in the same way in the same cell, with a cutoff of 510 eV. Its points began at r²SCAN+rVV10's, and it had no search of its own for other sites or paths.", "search": "The learned potential PET-OMat-S v1.0.0, corrected to this case's 13 r²SCAN+rVV10 points, proposed the structures. From 6 unlike places it found 1 site and traced 1 path between sites. Exchange with the surface's atoms isn't covered. Every energy here is DFT's, but which sites a saddle joins, and the stability of each point in other directions, rest on that corrected potential.", "left_out": "The energies have no zero-point or thermal part, and no spin–orbit coupling. The cell is neutral, and the surface has no defects but those named."}, "known_errors": ["Against 87 measured barriers on flat faces, mostly of metals, r²SCAN+rVV10's median error is 26% (0.08 eV), more often too high than too low, which misses our mark of 20%. Between cases that share an adatom or a substrate and differ by over 0.1 eV, it has the right order in 169 of 186 pairs, with a mean error of 47% of the mean difference. The measurements have errors too, and those of different laboratories sometimes differ severalfold. Only 9 of them aren't on metals (Ge(001), Si(001), TiO2(110), graphene), and there the median error is 31% (0.09 eV), or 26% in PBEsol.", "Against 26 measured adsorption energies of metal atoms, nearly all on metals, r²SCAN+rVV10's median error is 26% (0.53 eV; always guessing the measured median gives 15%), and it binds too strongly in 21. That misses our mark of 10%.", "A harder search from other starts, begun on another potential, was made for 19 random cases of this sort (4 slower ones, on the less symmetric faces above all, had not ended, and may do worse). It changed 1 of 18 barriers by over 0.03 eV (+0.12 eV), and 3 more had a value in only one of the searches. Rearranged structures are only met by chance, and it met one over 0.1 eV below the usual search's lowest in 4 of those cases. In one its lowest site was 0.1 eV (3%) lower.", "Thicker or wider slabs of this sort weren't tried with an adatom."], "meanings": "An adsorption energy is from the clean slab and the free atom, and is negative where the atom binds. A barrier for hopping is the highest saddle on the lowest route that was found from the adatom's lowest site to a copy of it, less that site's energy. A structure counts as rearranged, and not as a site, if an atom of the slab has left its place, or if the adatom lies over 2 Å below where it would touch the slab from above (by covalent radii).", "doubts": ["Some of these results are doubtful; see the notes after them."], "energies_eV": {"barrier for hopping, in the easiest direction": {"r²SCAN+rVV10": 0.403, "rev-vdW-DF2": 0.348, "RPBE": 0.398}, "adsorption energy": {"r²SCAN+rVV10": -2.283, "rev-vdW-DF2": -2.771, "RPBE": -2.008}}, "agreement_between_methods": ["The barrier for hopping spans 0.055 eV among these 3 methods, or 14% of their mean size.", "The adsorption energy spans 0.763 eV among these 3 methods, or 32% of their mean size.", "They agree on the sign of each energy that more than one of them gives."], "rates_per_second": {"about": "At 25, 100, 250 and 400 °C, for crossing one copy of that saddle from the site that its barrier counts from, by transition-state theory with no tunnelling or recrossing. Every method takes r²SCAN+rVV10's prefactors, which treat the adatom alone, on a held slab, as a quantum harmonic oscillator. The prefactors haven't been checked against measurements, and an error of 0.1 eV in a barrier changes a rate 49-fold at 25 °C and 5.6-fold at 400 °C.", "hopping, in the easiest direction": {"prefactor": "1.3e12, 1.3e12, 1.3e12, 1.3e12 (from vibrations of 1.9, 1.9 and 7.5 THz at the site, and 4.0 and 5.2 THz across the saddle)", "r²SCAN+rVV10": "2.0e5, 4.7e6, 1.7e8, 1.2e9", "rev-vdW-DF2": "1.7e6, 2.6e7, 5.7e8, 3.2e9", "RPBE": "2.4e5, 5.5e6, 1.9e8, 1.3e9", "fastest_over_slowest": "8.5, 5.5, 3.4, 2.6"}}, "routes_in_r²SCAN+rVV10": {"barrier for hopping, in the easiest direction": "Routes of this height span the whole plane. On the corrected potential one of them has 1 move, of 3.0 Å, and advances by (3.0, 0.0) Å."}, "sites_and_saddles_in_r²SCAN+rVV10": {"lowest site": {"nearest_neighbours_A": "1 N at 1.92, 4 Ti at 2.92", "height_over_the_clean_slab's_outermost_atom_A": 1.86, "most_displaced_atom_of_the_slab": "Ti, by 0.08 Å", "adatom's_Bader_charge_e": 0.16, "adatom's_Hirshfeld_moment_muB": 2.92, "cell's_moment_muB": 2.62, "change_in_the_work_function_eV": 0.17, "atoms_around_the_adatom_A": "V 0.00 0.00 0.00; N 0.00 0.00 -1.92; Ti 1.53 1.53 -1.96; Ti -1.53 1.53 -1.96; Ti 1.53 -1.53 -1.96; Ti -1.53 -1.53 -1.96; N 0.00 3.01 -1.88; N 3.01 0.00 -1.88; N -3.01 0.00 -1.88; N 0.00 -3.01 -1.88; Ti 0.00 0.00 -3.95"}, "saddle of the hop": {"energy_over_the_lowest_site_eV": 0.403, "nearest_neighbours_A": "1 N at 2.18, 1 N at 2.20, 2 Ti at 2.53", "height_over_the_clean_slab's_outermost_atom_A": 1.76, "most_displaced_atom_of_the_slab": "Ti, by 0.13 Å", "adatom's_Bader_charge_e": 0.47, "adatom's_Hirshfeld_moment_muB": 3.49, "cell's_moment_muB": 3.5, "change_in_the_work_function_eV": 0.38, "adatom's_rough_share_of_the_motion_along_the_path": 0.96, "atoms_around_the_adatom_A": "V 0.00 0.00 0.00; N 0.00 -1.43 -1.65; N 0.00 1.46 -1.65; Ti 1.62 0.01 -1.93; Ti -1.63 0.01 -1.93; N 3.00 -1.49 -1.78; N -3.01 -1.49 -1.78; N 3.00 1.52 -1.78; N -3.01 1.52 -1.78; Ti 1.49 -2.99 -1.90; Ti -1.50 -2.99 -1.90; Ti 1.49 3.01 -1.90; Ti -1.50 3.01 -1.90; Ti 0.00 -1.47 -3.88; Ti 0.00 1.50 -3.88"}}, "clean_surface": {"work_function_eV": {"r²SCAN+rVV10": 2.79, "rev-vdW-DF2": 3.18, "RPBE": 2.71}, "top_layer's_d_band_centre_from_the_Fermi_level_eV": {"r²SCAN+rVV10": {"Ti": 0.83}}}, "free_atom": {"moment_muB": {"r²SCAN+rVV10": 5.0, "rev-vdW-DF2": 5.0, "RPBE": 5.0}, "has_fractional_occupations_in": ["rev-vdW-DF2"], "note": "Each is that method's lowest state, while the real atom has 3 unpaired electrons (by ASE's table)."}, "notes_on_the_results": {"doubts": ["For the lowest site and saddle of the hop, the program warned in r²SCAN+rVV10 that some electron density remains in the middle of the vacuum.", "For the clean slab, the program warned in r²SCAN+rVV10 that it couldn't rule out a lower magnetic state.", "For the lowest site, the program warned in rev-vdW-DF2 that some electron density remains in the middle of the vacuum.", "For the lowest site and saddle of the hop, the program warned in RPBE that some electron density remains in the middle of the vacuum."]}, "run_times": ["r²SCAN+rVV10 relaxation of a clean slab (72 atoms): 568 s on 16 vCPUs (AMD EPYC).", "search for sites and paths on the learned potential PET-OMat-S v1.0.0 (73 atoms): 47 s on 8 vCPUs (AMD EPYC).", "r²SCAN+rVV10 single points that steer the search in the DFT code, 3 runs (73 atoms): 182 to 543 s each on 16 vCPUs (AMD EPYC, AMD EPYC 9755, Intel Xeon).", "search for sites and paths on the learned potential PET-OMat-S v1.0.0, corrected to the DFT points so far, 2 runs (73 atoms): 147 to 201 s each on 8 vCPUs (AMD EPYC).", "r²SCAN+rVV10 points that settle a minimum, and its search for lower states, in the DFT code (73 atoms): 1,013 s on 16 vCPUs (AMD EPYC).", "r²SCAN+rVV10 points that settle a saddle, and its search for lower states, in the DFT code (73 atoms): 1,313 s on 16 vCPUs (AMD EPYC).", "r²SCAN+rVV10 single point of a clean slab, with the search for lower states, in the DFT code (72 atoms): 603 s on 16 vCPUs (AMD EPYC).", "r²SCAN+rVV10 states of a free atom in the DFT code (1 atoms): 96 s on 8 vCPUs (AMD EPYC).", "r²SCAN+rVV10 single points for the adatom's vibrations in the DFT code, 2 runs (73 atoms): 1,074 to 1,087 s each on 16 vCPUs (Intel Xeon 6975P-C).", "rev-vdW-DF2 relaxation of a clean slab, 2 runs (72 atoms): 22 to 269 s each on 16 vCPUs (AMD EPYC).", "rev-vdW-DF2 single point of a clean slab, with the search for lower states, in the DFT code (72 atoms): 230 s on 16 vCPUs (AMD EPYC).", "rev-vdW-DF2 states of a free atom in the DFT code (1 atoms): 82 s on 8 vCPUs (AMD EPYC).", "rev-vdW-DF2 points that settle a minimum, and its search for lower states, in the DFT code (73 atoms): 447 s on 16 vCPUs (AMD EPYC).", "rev-vdW-DF2 points that settle a saddle, and its search for lower states, in the DFT code (73 atoms): 1,337 s on 16 vCPUs (Intel Xeon).", "RPBE relaxation of a clean slab, 2 runs (72 atoms): 26 to 219 s each on 16 vCPUs (AMD EPYC).", "RPBE single point of a clean slab, with the search for lower states, in the DFT code (72 atoms): 207 s on 16 vCPUs (AMD EPYC).", "RPBE states of a free atom in the DFT code (1 atoms): 34 s on 8 vCPUs (AMD EPYC).", "RPBE points that settle a minimum, and its search for lower states, in the DFT code (73 atoms): 496 s on 16 vCPUs (Intel Xeon).", "RPBE points that settle a saddle, and its search for lower states, in the DFT code (73 atoms): 932 s on 16 vCPUs (Intel Xeon)."]}